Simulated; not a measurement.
{"formula": "Sr3Ti2O7", "space_group": "I4/mmm", "property": "point defect", "of": {"defect": "F on O's site", "site": ["O", "4e", 0, 0, 0.3064]}, "method": {"name": "r²SCAN supercell at one k-point, searched from several starting structures in PBEsol, corrected for its size, and set against HSE06's band edges, with the energies of the states that are stable or nearly so from a larger supercell of 240 atoms", "program": "VASP 6.6.1, with our DFT code for the band edges and the permittivity, and pydefect 0.10.1 for the correction", "known_error": "Twenty donors' levels were 0.15 eV from measured ones on average, but the seven deeper than 0.1 eV were 0.4 off and the worst 1.4; formation energies were 0.5 eV off for Schottky and Frenkel pairs, nearly all in halides, and a like calculation of neutral oxygen vacancies was 0.8 eV off; those tests had no larger supercell."}, "notes": ["Only the nearest neighbours are listed, so longer bonds may be left out. An element's sites are numbered in the order in which the structure lists them. In such a compound of Ti, HSE06's gap may be too wide as well as too narrow, and the levels' depths err with it. The edges' error also passes into the formation energies of charged states, and of those with a shallow or localised carrier.", "The remaining notes are on the crystal's structure and ground state.", "The gap in r²SCAN is typically 20 to 30% too narrow, by our tests."], "caution": "Some of these results are doubtful; see the notes after them.", "values": {"host_band_gap_eV": 3.44, "stable_charges": [1, 0], "transition_levels": [{"charges": "+1/0", "above_valence_band_eV": 3.44, "below_conduction_band_eV": 0.0, "kind": "shallow donor"}], "formation_energy_with_fermi_level_at_valence_band_top_eV": {"+1": -3.53, "0": -0.09}, "formation_energy_with_fermi_level_in_mid_gap_eV": -1.81, "growth_for_these_energies": {"favours_the_defect": "most", "chemical_potentials_from_elements_at_0_K_eV": {"F": -5.99, "O": -5.43}, "in_equilibrium_with": ["solid SrF₂ from the Materials Project", "solid Ti₂O from the Materials Project"]}}, "structure": {"cell": {"a": 3.902, "c": 20.343}, "sites": [["Sr", "2a", 0, 0, 0], ["Sr", "4e", 0, 0, 0.1843], ["Ti", "4e", 0, 0, 0.4024], ["O", "2b", 0, 0, 0.5], ["O", "4e", 0, 0, 0.3064], ["O", "8g", 0, 0.5, 0.0961]], "relaxed_in": "r²SCAN", "starting_structure": "a measured one from the Crystallography Open Database"}, "ground_state": {"method": "r²SCAN", "program": "our DFT code", "energy_above_hull_meV_per_atom": 0, "magnetic_order": "none"}, "notes_on_the_results": {"notes": ["Charges from +1 to −1 were calculated, in a supercell of 108 atoms whose images lie 11.7 Å apart. There, at one mean-value k-point, away from Γ, VASP relaxed 24 defect structures with PBEsol, and then, with r²SCAN, the best at each charge that the defect held. A relaxation stops, often at its first step in the second functional, once it is predicted to gain under 4 meV more in the first or 8 meV in the second, and that gain is counted. One that runs out of steps may have up to 50 meV left. The size correction (after Kumagai and Oba) uses a static permittivity of 28 to 183 by axis. Each of three sites of O had its own search through the charges. The numbers here are for the site O2, on which the defect costs least in r²SCAN, to within 0.05 eV, at a charge of +1.", "Aligned by the mean electrostatic potential, HSE06's valence-band top lies 0.71 eV below r²SCAN's, and its conduction-band bottom 0.41 eV above r²SCAN's, whose gap is 2.33 eV with the supercell's settings. Unless it is said below, a deep level stays put while those edges move, so its depth changes by that edge's shift.", "With r²SCAN, VASP also relaxed the states that are stable or nearly so in a larger supercell, of 240 atoms whose images lie 15.3 Å apart, and corrected them likewise. That changed their energies by +0.02 eV at +1. The results include those changes, while the structures and any other state's energy are the first cell's. Counting from the valence-band top, the first cell alone gave (+1/0) shallow, under 0.01 eV from the conduction-band bottom by a hydrogen-like model.", "The level (+1/0) is shallow: no deeper state of its electron was found by a search that began in PBEsol, and a hydrogen-like model with a calculated band mass of 0.66 free-electron masses binds it by under 0.01 eV.", "At a charge of +1, it has 1 Ti at 2.30 Å and 5 Sr at 2.41 to 2.82 Å, where O had 1 Ti at 1.95 Å and 5 Sr at 2.48 to 2.77 Å.", "At a charge of −1 the extra electrons spread widely from each of the search's usual starting structures that settled in PBEsol, whose conduction band lies too low. So two distorted starting structures were relaxed again at a k-point where that band lies 0.59 eV higher. None gave a settled structure with those electrons localised in the gap. A DX centre isn't ruled out.", "The levels on the other sites are only for information, and are from r²SCAN's energies in the first supercell, counted from HSE06's valence-band top. On O1 it costs 0.03 eV more in mid-gap, and has (+1/0) shallow, under 0.01 eV from the conduction-band bottom by a hydrogen-like model. On O3 it costs 0.47 eV more in mid-gap, and has (+1/0) shallow, under 0.01 eV from the conduction-band bottom by a hydrogen-like model.", "F₂ and O₂ are taken as no richer than at 1000 K and 1 bar, and all else is at 0 K. When neutral it costs about nothing, so it mixes freely with the host."]}, "run_times": {"this_property": ["Our DFT code, r²SCAN single point (12 atoms, 64 k-points): 7 s on 4 vCPUs (AMD EPYC).", "Our DFT code, HSE06 single point with band energies (12 atoms, 64 k-points, bands at 4 k-points): 12 min on 16 vCPUs (AMD EPYC).", "Our DFT code, r²SCAN single point with band energies (12 atoms, 144 k-points, bands at 4 k-points): 9 s on 4 vCPUs (AMD EPYC).", "Our DFT code, r²SCAN DFPT Γ-point phonons, permittivity and Born charges with their ground state (12 atoms, 100 k-points, further k-points of its own for the field's response): 16 s on 16 vCPUs (AMD EPYC).", "pydefect, finite-size charge corrections, 25 runs: 2 to 6 s each on 4 vCPUs, summing to 70 s.", "Its runs, timed or not, include those on the perfect crystal, and any on an element, but not those behind its hull of competing phases."]}}